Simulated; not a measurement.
{"series": "on amorphous SiO₂ with 4.1 OH per nm²: first SiH₂L₂ binds at O–H and loses L as HL; and in this step the grafted group loses L as HL to another O–H", "what_changes": "the ligand L", "about": "These values are gathered from the members' own records, and the series may have further members that aren't given here. A pair of members is compared in the methods that have both. The methods disagree on it if two put it in opposite orders, each by more than any stated margin, and it's otherwise too close to tell if one is within that margin. Signs are counted likewise. A percentage is null where the mean size is within the margin. Agreement between methods doesn't show that they're right.", "quantities": [{"quantity": "the barrier from the lowest earlier minimum on the surface to the saddle, in eV", "methods_and_checks": ["Plane-wave PAW DFT on slabs in the DFT code, with no zero-point terms. A learned potential proposed the structures, r²SCAN+rVV10 converged them, and any other method is a single point on those. This sort of step missed our check against measurements. Against 4 measured apparent activation energies, of silanes with silica's OH and of water with Al–CH₃, with zero-point terms added, r²SCAN+rVV10 was off by 0.27 eV on average (31% of their mean size), and too low in 2. On the same structures the error was 0.26 eV (30%) in HSE06-D3(BJ), 0.28 eV (33%) in rev-vdW-DF2, 0.48 eV (56%) in RPBE. Of 5 differences over 0.3 eV between those cases, r²SCAN+rVV10 had the right sign in 3, and was off by 0.45 eV (55%) on average. One reference was measured in supercritical CO₂, and one is our slope through two measured rates. No barrier of a metal precursor, or on a nitride, was checked. As a rough test of energies, one molecule's ligand exchanges in r²SCAN+rVV10 released this share of a whole cycle's measured heat, which includes the film's condensation: 72% for Al₂O₃. RPBE has no dispersion term, so can put a state that dispersion binds, as it does a large adsorbed molecule, far too high. The methods' agreement is therefore also counted without it. A value “on a cluster” is a hybrid's on the slab, corrected to the named method on a cluster that is cut from it, and so isn't independent of that hybrid's."], "members": [{"member": "I", "note": "Its first exchange was kept to paired silanols, and so may be at another site than that exchange's own record has. It lies at whichever site of one amorphous patch its own search chose, so a difference from another member can be that of their sites.", "r²SCAN+rVV10": 0.71, "CCSD(T) on a cluster": 0.88, "HSE06-D3(BJ)": 0.73, "rev-vdW-DF2": 0.69, "RPBE": 0.88, "ωB97M-V": 0.82}, {"member": "NEt₂", "note": "Its own record lists a doubt. Its step draws two distant sites together, and its energies may be far lower at a closer pair. Its first exchange was kept to paired silanols, and so may be at another site than that exchange's own record has. It lies at whichever site of one amorphous patch its own search chose, so a difference from another member can be that of their sites.", "r²SCAN+rVV10": 0.5, "CCSD(T) on a cluster": 0.57, "HSE06-D3(BJ)": 0.61, "rev-vdW-DF2": 0.52, "RPBE": 0.53, "ωB97M-V": 0.54}, {"member": "NHtBu", "note": "Its own record lists a doubt. Its step draws two distant sites together, and its energies may be far lower at a closer pair. Its first exchange was kept to paired silanols, and so may be at another site than that exchange's own record has. Its largest rise ends at a product far above its lowest. It lies at whichever site of one amorphous patch its own search chose, so a difference from another member can be that of their sites.", "r²SCAN+rVV10": 0.49, "CCSD(T) on a cluster": 0.53, "HSE06-D3(BJ)": 0.51, "rev-vdW-DF2": 0.41, "RPBE": 0.68, "ωB97M-V": 0.5}], "agreement": {"margin": 0.03, "all methods but CCSD(T) on a cluster and RPBE": {"on_each_member's_sign": {"agree": 3, "disagree": 0}, "on_each_pair's_order": {"agree": 2, "disagree": 0, "too_close_to_tell": 1}}, "all methods": {"on_each_member's_sign": {"agree": 3, "disagree": 0}, "on_each_pair's_order": {"agree": 2, "disagree": 1}}, "HSE06-D3(BJ) against r²SCAN+rVV10": {"on_each_member's_sign": {"agree": 3, "disagree": 0}, "on_each_pair's_order": {"agree": 2, "disagree": 0, "too_close_to_tell": 1}, "mean_difference": 0.05, "mean_absolute_difference_as_percent_of_the_mean_size": 8.8, "mean_absolute_difference_in_changes_between_members_as_percent_of_their_mean_size": 40.9}, "rev-vdW-DF2 against r²SCAN+rVV10": {"on_each_member's_sign": {"agree": 3, "disagree": 0}, "on_each_pair's_order": {"agree": 2, "disagree": 0, "too_close_to_tell": 1}, "mean_difference": -0.0267, "mean_absolute_difference_as_percent_of_the_mean_size": 7.1, "mean_absolute_difference_in_changes_between_members_as_percent_of_their_mean_size": 45.5}, "ωB97M-V against r²SCAN+rVV10": {"on_each_member's_sign": {"agree": 3, "disagree": 0}, "on_each_pair's_order": {"agree": 2, "disagree": 0, "too_close_to_tell": 1}, "mean_difference": 0.0533, "mean_absolute_difference_as_percent_of_the_mean_size": 9.4, "mean_absolute_difference_in_changes_between_members_as_percent_of_their_mean_size": 45.5}, "CCSD(T) on a cluster against r²SCAN+rVV10": {"on_each_member's_sign": {"agree": 3, "disagree": 0}, "on_each_pair's_order": {"agree": 2, "disagree": 0, "too_close_to_tell": 1}, "mean_difference": 0.0933, "mean_absolute_difference_as_percent_of_the_mean_size": 16.5, "mean_absolute_difference_in_changes_between_members_as_percent_of_their_mean_size": 59.1}, "RPBE against r²SCAN+rVV10": {"on_each_member's_sign": {"agree": 3, "disagree": 0}, "on_each_pair's_order": {"agree": 2, "disagree": 0, "too_close_to_tell": 1}, "mean_difference": 0.13, "mean_absolute_difference_as_percent_of_the_mean_size": 22.9, "mean_absolute_difference_in_changes_between_members_as_percent_of_their_mean_size": 72.7}}}, {"quantity": "the largest rise on the whole way from the reactants to the products, any desorption included, in eV", "methods_and_checks": ["Plane-wave PAW DFT on slabs in the DFT code, with no zero-point terms. A learned potential proposed the structures, r²SCAN+rVV10 converged them, and any other method is a single point on those. This sort of step missed our check against measurements. Against 4 measured apparent activation energies, of silanes with silica's OH and of water with Al–CH₃, with zero-point terms added, r²SCAN+rVV10 was off by 0.27 eV on average (31% of their mean size), and too low in 2. On the same structures the error was 0.26 eV (30%) in HSE06-D3(BJ), 0.28 eV (33%) in rev-vdW-DF2, 0.48 eV (56%) in RPBE. Of 5 differences over 0.3 eV between those cases, r²SCAN+rVV10 had the right sign in 3, and was off by 0.45 eV (55%) on average. One reference was measured in supercritical CO₂, and one is our slope through two measured rates. No barrier of a metal precursor, or on a nitride, was checked. As a rough test of energies, one molecule's ligand exchanges in r²SCAN+rVV10 released this share of a whole cycle's measured heat, which includes the film's condensation: 72% for Al₂O₃. RPBE has no dispersion term, so can put a state that dispersion binds, as it does a large adsorbed molecule, far too high. The methods' agreement is therefore also counted without it. A value “on a cluster” is a hybrid's on the slab, corrected to the named method on a cluster that is cut from it, and so isn't independent of that hybrid's."], "members": [{"member": "I", "note": "Its first exchange was kept to paired silanols, and so may be at another site than that exchange's own record has. It lies at whichever site of one amorphous patch its own search chose, so a difference from another member can be that of their sites.", "r²SCAN+rVV10": 0.71, "CCSD(T) on a cluster": 0.88, "HSE06-D3(BJ)": 0.73, "rev-vdW-DF2": 0.69, "RPBE": 0.88, "ωB97M-V": 0.82}, {"member": "NEt₂", "note": "Its own record lists a doubt. Its step draws two distant sites together, and its energies may be far lower at a closer pair. Its first exchange was kept to paired silanols, and so may be at another site than that exchange's own record has. It lies at whichever site of one amorphous patch its own search chose, so a difference from another member can be that of their sites.", "r²SCAN+rVV10": 0.56, "CCSD(T) on a cluster": 0.59, "HSE06-D3(BJ)": 0.61, "rev-vdW-DF2": 0.52, "RPBE": 0.53, "ωB97M-V": 0.62}, {"member": "NHtBu", "note": "Its own record lists a doubt. Its step draws two distant sites together, and its energies may be far lower at a closer pair. Its first exchange was kept to paired silanols, and so may be at another site than that exchange's own record has. Its largest rise ends at a product far above its lowest. It lies at whichever site of one amorphous patch its own search chose, so a difference from another member can be that of their sites.", "r²SCAN+rVV10": 0.84, "CCSD(T) on a cluster": 0.79, "HSE06-D3(BJ)": 0.92, "rev-vdW-DF2": 0.69, "RPBE": 0.68, "ωB97M-V": 0.82}], "agreement": {"margin": 0.03, "all methods but CCSD(T) on a cluster and RPBE": {"on_each_member's_sign": {"agree": 3, "disagree": 0}, "on_each_pair's_order": {"agree": 2, "disagree": 0, "too_close_to_tell": 1}}, "all methods": {"on_each_member's_sign": {"agree": 3, "disagree": 0}, "on_each_pair's_order": {"agree": 2, "disagree": 1}}, "HSE06-D3(BJ) against r²SCAN+rVV10": {"on_each_member's_sign": {"agree": 3, "disagree": 0}, "on_each_pair's_order": {"agree": 3, "disagree": 0}, "mean_difference": 0.05, "mean_absolute_difference_as_percent_of_the_mean_size": 7.1, "mean_absolute_difference_in_changes_between_members_as_percent_of_their_mean_size": 21.4}, "rev-vdW-DF2 against r²SCAN+rVV10": {"on_each_member's_sign": {"agree": 3, "disagree": 0}, "on_each_pair's_order": {"agree": 2, "disagree": 0, "too_close_to_tell": 1}, "mean_difference": -0.07, "mean_absolute_difference_as_percent_of_the_mean_size": 10.0, "mean_absolute_difference_in_changes_between_members_as_percent_of_their_mean_size": 46.4}, "ωB97M-V against r²SCAN+rVV10": {"on_each_member's_sign": {"agree": 3, "disagree": 0}, "on_each_pair's_order": {"agree": 2, "disagree": 0, "too_close_to_tell": 1}, "mean_difference": 0.05, "mean_absolute_difference_as_percent_of_the_mean_size": 9.0, "mean_absolute_difference_in_changes_between_members_as_percent_of_their_mean_size": 46.4}, "CCSD(T) on a cluster against r²SCAN+rVV10": {"on_each_member's_sign": {"agree": 3, "disagree": 0}, "on_each_pair's_order": {"agree": 2, "disagree": 1}, "mean_difference": 0.05, "mean_absolute_difference_as_percent_of_the_mean_size": 11.8, "mean_absolute_difference_in_changes_between_members_as_percent_of_their_mean_size": 78.6}, "RPBE against r²SCAN+rVV10": {"on_each_member's_sign": {"agree": 3, "disagree": 0}, "on_each_pair's_order": {"agree": 2, "disagree": 1}, "mean_difference": -0.00667, "mean_absolute_difference_as_percent_of_the_mean_size": 17.1, "mean_absolute_difference_in_changes_between_members_as_percent_of_their_mean_size": 117.9}}}, {"quantity": "the reaction energy, in eV", "methods_and_checks": ["Plane-wave PAW DFT on slabs in the DFT code, with no zero-point terms. A learned potential proposed the structures, r²SCAN+rVV10 converged them, and any other method is a single point on those. This sort of step missed our check against measurements. Against 4 measured apparent activation energies, of silanes with silica's OH and of water with Al–CH₃, with zero-point terms added, r²SCAN+rVV10 was off by 0.27 eV on average (31% of their mean size), and too low in 2. On the same structures the error was 0.26 eV (30%) in HSE06-D3(BJ), 0.28 eV (33%) in rev-vdW-DF2, 0.48 eV (56%) in RPBE. Of 5 differences over 0.3 eV between those cases, r²SCAN+rVV10 had the right sign in 3, and was off by 0.45 eV (55%) on average. One reference was measured in supercritical CO₂, and one is our slope through two measured rates. No barrier of a metal precursor, or on a nitride, was checked. As a rough test of energies, one molecule's ligand exchanges in r²SCAN+rVV10 released this share of a whole cycle's measured heat, which includes the film's condensation: 72% for Al₂O₃. RPBE has no dispersion term, so can put a state that dispersion binds, as it does a large adsorbed molecule, far too high. The methods' agreement is therefore also counted without it. A value “on a cluster” is a hybrid's on the slab, corrected to the named method on a cluster that is cut from it, and so isn't independent of that hybrid's."], "members": [{"member": "I", "note": "Its first exchange was kept to paired silanols, and so may be at another site than that exchange's own record has. It lies at whichever site of one amorphous patch its own search chose, so a difference from another member can be that of their sites.", "r²SCAN+rVV10": 0.21, "CCSD(T) on a cluster": 0.08, "HSE06-D3(BJ)": 0.31, "rev-vdW-DF2": 0.16, "RPBE": 0.0, "ωB97M-V": 0.16}, {"member": "NEt₂", "note": "Its own record lists a doubt. Its step draws two distant sites together, and its energies may be far lower at a closer pair. Its first exchange was kept to paired silanols, and so may be at another site than that exchange's own record has. It lies at whichever site of one amorphous patch its own search chose, so a difference from another member can be that of their sites.", "r²SCAN+rVV10": 0.11, "HSE06-D3(BJ)": 0.2, "rev-vdW-DF2": 0.14, "RPBE": -1.01, "ωB97M-V": 0.18}, {"member": "NHtBu", "note": "Its own record lists a doubt. Its step draws two distant sites together, and its energies may be far lower at a closer pair. Its first exchange was kept to paired silanols, and so may be at another site than that exchange's own record has. Its largest rise ends at a product far above its lowest. It lies at whichever site of one amorphous patch its own search chose, so a difference from another member can be that of their sites.", "r²SCAN+rVV10": 0.26, "HSE06-D3(BJ)": 0.39, "rev-vdW-DF2": 0.29, "RPBE": -0.45, "ωB97M-V": 0.28}], "agreement": {"margin": 0.03, "all methods but CCSD(T) on a cluster and RPBE": {"on_each_member's_sign": {"agree": 3, "disagree": 0}, "on_each_pair's_order": {"agree": 2, "disagree": 0, "too_close_to_tell": 1}}, "all methods": {"on_each_member's_sign": {"agree": 0, "disagree": 2, "too_close_to_tell": 1}, "on_each_pair's_order": {"agree": 1, "disagree": 1, "too_close_to_tell": 1}}, "HSE06-D3(BJ) against r²SCAN+rVV10": {"on_each_member's_sign": {"agree": 3, "disagree": 0}, "on_each_pair's_order": {"agree": 3, "disagree": 0}, "mean_difference": 0.107, "mean_absolute_difference_as_percent_of_the_mean_size": 55.2, "mean_absolute_difference_in_changes_between_members_as_percent_of_their_mean_size": 26.7}, "rev-vdW-DF2 against r²SCAN+rVV10": {"on_each_member's_sign": {"agree": 3, "disagree": 0}, "on_each_pair's_order": {"agree": 2, "disagree": 0, "too_close_to_tell": 1}, "mean_difference": 0.00333, "mean_absolute_difference_as_percent_of_the_mean_size": 19.0, "mean_absolute_difference_in_changes_between_members_as_percent_of_their_mean_size": 53.3}, "ωB97M-V against r²SCAN+rVV10": {"on_each_member's_sign": {"agree": 3, "disagree": 0}, "on_each_pair's_order": {"agree": 2, "disagree": 0, "too_close_to_tell": 1}, "mean_difference": 0.0133, "mean_absolute_difference_as_percent_of_the_mean_size": 24.1, "mean_absolute_difference_in_changes_between_members_as_percent_of_their_mean_size": 80.0}, "RPBE against r²SCAN+rVV10": {"on_each_member's_sign": {"agree": 0, "disagree": 2, "too_close_to_tell": 1}, "on_each_pair's_order": {"agree": 2, "disagree": 1}, "mean_difference": -0.68, "mean_absolute_difference_as_percent_of_the_mean_size": 351.7, "mean_absolute_difference_in_changes_between_members_as_percent_of_their_mean_size": 606.7}}}]}